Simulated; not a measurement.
{"material": "amorphous Nb₀.₈Y₀.₂O₂.₃ on GaN", "family": "amorphous insulators on GaN and silicon carbide", "design": {"channel": "GaN", "host": "Nb", "guest": "Y", "share": 0.2, "nitrogen": 0}, "what": "band alignment of amorphous Nb₀.₈Y₀.₂O₂.₃ on GaN(0001)", "method": "The line-up is the mean of 10 stacks in r²SCAN, and the insulator's edges are the median of 6 vibrating cells in dielectric-dependent PBE0. All were quenched with the learned potential PET-MAD. The channel's edges are HSE06's, with spin–orbit coupling. The code is our DFT code, but for the channel's lattice and spin–orbit shift and the permittivity, which are VASP's. The interfaces are abrupt, with no interlayer. A stack has a gap if r²SCAN gives it over 0.3 eV at its one k-point. The others are averaged in, and the barriers are unsound if they are the majority. The optical permittivity is from r²SCAN in VASP.", "check_against_measurements": {"summary": "Barriers for holes were compared with 18 photoemission values from three groups, mostly of simple oxides on GaN. A change of insulator within one group's values was 0.63 eV off, against 1.03 eV for predicting no change, but among the metal oxides alone it was hardly better than predicting no change. Barriers for electrons failed the same check (1.6 eV off, no better than no change), and oxynitrides, the interface's own dipole and the other properties are unchecked.", "properties": {"barrier for holes": {"bar": "missed, with an error in a change of 0.63 eV, where 0.5 was allowed and predicting no change gives 1.03", "least_change_taken_as_resolved": "0.65 eV"}}, "failed": {"barrier for electrons": "an error in a change of 1.63 eV, against a bar of 0.50 and 1.60 for predicting no change"}}, "known_limit": "Against 12 measured cases on GaN and SiC, ten of this method's conduction edges were within about 0.8 eV, as often high as low. MgO's was about 3 eV too low, and that of an oxide of Al and Ti 1.5 eV too high. So a change in the barrier for electrons between insulators was no better than predicting none.", "caveats": ["By our own rule, a cell is partly crystallised if its cations' strongest Bragg peak is over half a perfect crystal's. Glassy ones have 0.15 to 0.4 of it, and some lie between.", "The hybrid's gaps of these glasses can miss those of real films by about 2 eV either way. Silica's is 9.9 eV against a measured 8.9 (Afanas'ev and Stesmans, 2000), and MgO's barriers on GaN are 2.3 eV for holes and 0.1 for electrons, against a measured 1.2 and 2.8 (Supardan and colleagues, 2019)."], "percent_of_stacks_with_a_gap": 100.0, "channel_gap_ev": 3.154, "values": {"electron_barrier_ev": 0.852, "hole_barrier_ev": 1.297, "insulator_gap_ev": 5.303}, "standard_errors_of_sampling": {"electron_barrier_ev": 0.097, "hole_barrier_ev": 0.107, "insulator_gap_ev": 0.1}, "partly_crystallised_but_counted_with_the_rest": {"stacks": "0 of 10", "cells_of_the_glass": "0 of 6"}, "definitions": "The barrier for holes is the channel's valence edge less the insulator's, and that for electrons is the insulator's conduction edge less the channel's. By our own rule, the glass's valence edge passes over one filled level for every 20 anions, which in oxides usually puts it 0.2 to 0.7 eV under the highest, and with nitrogen can put it further. Its conduction edge passes over up to as many empty levels that are spread over fewer than ten atoms.", "run_times": ["r²SCAN and HSE06 on the channel's crystal in our DFT code (4 atoms): 11 s on 16 vCPUs (Intel Xeon).", "melt, quench and vibrations of the glass with PET-MAD, 6 runs (99 atoms): 2,454 to 2,585 s each on 4 vCPUs (AMD EPYC).", "r²SCAN relaxation of the glass in our DFT code, 6 runs (99 atoms): 217 to 1,347 s each on 16 vCPUs (AMD EPYC, Intel Xeon).", "levels of the glass in our DFT code, once with HSE06 and twice with dielectric-dependent PBE0, 6 runs (99 atoms): 314 to 1,065 s each on 16 vCPUs (AMD EPYC, Intel Xeon).", "melt and quench of the insulator on the channel with PET-MAD, 10 runs (276 atoms): 580 to 2,749 s each on 16 vCPUs (AMD EPYC, Intel Xeon).", "r²SCAN relaxation of the stack in our DFT code, 10 runs (366 atoms): 575 to 932 s each on 16 vCPUs (Intel Xeon)."]}